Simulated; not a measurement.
{"property": "how strain changes a hop's barrier", "host": "rutile SnO2", "formula": "SnO2", "defect": "Cl on a site of O paired with a vacancy of O", "symbol": "Cl_O–v_O", "method": "Plane-wave PAW DFT, in a supercell of 120 sites with one k-point away from Γ, Gaussian smearing of 0.01 eV and no symmetry, at 0 K and without vibrations, dispersion or spin–orbit coupling. The starts are the lowest form and the highest saddle of the lowest path for long-range travel that a search with elastic bands had found in r²SCAN, without strain and with an older build. That path keeps the vacancy within 4.7 Å of the guest. r²SCAN relaxed the atoms to 0.005 eV/Å without strain, and to 0.01 at each strain of the series. The saddle, to twice those forces, came from a minimum-mode search that tested its curvature and order once but not its ends, and was mostly followed by relaxations across that mode and our own Newton steps along it. HSE06 and PBEsol each moved the atoms again, without strain. Each method has its own lattice and elastic constants, and its cutoff's middle is 570 eV in r²SCAN, 510 eV in HSE06 and 510 eV in PBEsol. Each relaxed cell was searched for lower electronic states. A strained one starts from the unstrained structure and magnetic order, so another form may come lower under strain. Dipoles come from the stress less the perfect supercell's, averaged over the defect's own symmetry. Charged formation energies have Kumagai and Oba's correction, with r²SCAN's static permittivity and its slope in the strain. Their dipoles take the band edge's own slope, in place of the program's estimated offset. A barrier is a plain difference of energies.", "known_error": "This kind missed its check against measurements. The main methods missed five measured migration volumes, all small, by 93% of their mean size on average. Only one was in a host with a gap, germanium, where r²SCAN has the right sign but over twice the size. No saddle's anisotropy was checked. A migration volume can depend on the supercell's size, mostly in oxides and Ge. In r²SCAN a larger supercell changed 13 of 77 migration volumes by over 10% and 0.5 Å³, with a median of 19% among those. Ten of them were among the 32 in oxides, and two among the five in Ge.", "definitions": "Strain and stress are positive in tension. The conventional cell's a lies along x and its b in the plane of x and y, and tensors are listed as xx, yy, zz, yz, xz and xy. The elastic dipole is minus the formation energy's slope in the strain, with the atoms' chemical potentials fixed. The relaxation volume is that energy's slope in the pressure, where 1 Å³ is 6.24 meV/GPa. It's the crystal's change of volume at a fixed number of sites. An atom's listed neighbours are only its nearest, and may leave out bonds that are over about a tenth longer. So these volumes and the series leave out the new site that a vacancy's atom may take elsewhere, which its formation volume and enthalpy would include. A charged defect's values depend on where its electrons go, and have the Fermi level tied to the valence band's top unless they name the conduction band. Where a strain splits either edge, dipoles and slopes take its mean. The barrier is the saddle's energy over the lowest form's, which needn't lie beside it, and leaves out the defect's formation. The migration dipole is the saddle's less the mean over the lowest form's orientations, and a positive migration volume means that pressure raises the barrier. Under biaxial strain the crystal is a film on the named plane with a free face, and under uniaxial stress a bar along the named direction with free sides, both by linear elasticity. Slopes are for the printed orientation under each equivalent plane or direction. The series takes at each sign the one that lowers the energy most, as if the defect could turn, and does so for the form and the saddle separately, so it gives the easiest copy of this hop, which needn't be enough for long-range travel. The barrier's slopes hold only while a strain splits the lowest form's orientations by less than kT.", "notes": ["Another form lay within 0.15 eV of the lowest, and could fall below it under strain.", "Another path's top lay within 0.15 eV of this saddle, and could come lower under strain.", "This charge needn't be the stable one at a given Fermi level."], "host_crystal": {"space_group": "P4_2/mnm", "a_b_c_Å": {"r²SCAN": [4.76, 4.76, 3.201], "HSE06": [4.755, 4.755, 3.188], "PBEsol": [4.769, 4.769, 3.212]}, "volume_per_atom_Å3": {"r²SCAN": 12.08, "HSE06": 12.01, "PBEsol": 12.18}, "bulk_modulus_GPa": {"r²SCAN": 203, "HSE06": 206, "PBEsol": 187}, "elastic_constants_in_r²SCAN_GPa": {"C11": 255, "C12": 174, "C13": 152, "C33": 437, "C44": 100, "C66": 205}, "band_gap_eV": {"r²SCAN": 1.78, "HSE06": 2.94, "PBEsol": 0.92}, "gap_under_pressure_meV_per_GPa": {"r²SCAN": 53.5, "HSE06": 55.0, "PBEsol": 53.6}}, "lowest_form": {"charge": 3, "net_spin_μB": 0, "structure_in_r²SCAN": {"point_group_within_0.1_Å": "1", "in_words": "One Cl has 3 Sn at 2.38 to 2.59 Å and 2 O at 2.71 to 2.75 Å, and lies 0.53 Å from a site of O, which in the perfect crystal has 3 neighbours at a mean 2.06 Å. A site of O, which in the perfect crystal has 3 neighbours at a mean 2.06 Å, is empty, with 2 Sn at 2.28 to 2.32 Å and 1 Sn at 2.50 Å from its middle. The host's other largest moves are Sn by 0.59 Å.", "nearest_atoms_Å": ["Cl 0.34 0.94 -0.73", "Sn -1.38 0.12 2.46", "Sn 1.34 -2.55 0.72", "Sn -1.81 -0.04 -1.08", "Sn 1.27 2.56 0.86", "Sn 1.25 2.50 -2.59", "O -0.51 -0.98 -2.45", "O 2.66 1.04 0.75"]}, "Bader_charges_and_volumes_in_r²SCAN": "Cl -0.60 e and 20.5 Å³; the perfect host's O -1.31 e and 13.2 Å³; the perfect host's Sn +2.63 e and 9.9 Å³", "elastic_dipole_eV": {"r²SCAN": [14.2, 11.9, 21.5, 0.7, 1.4, 3.9], "HSE06": [14.9, 12.5, 21.7, 0.8, 1.3, 3.3], "PBEsol": [12.4, 10.5, 19.8, 0.6, 1.2, 3.0]}, "relaxation_volume_Å3": {"r²SCAN": 11.5, "HSE06": 11.7, "PBEsol": 11.0}, "relaxation_volume_with_the_Fermi_level_at_the_conduction_band_Å3": {"r²SCAN": 37.2, "HSE06": 38.2, "PBEsol": 36.8}}, "saddle": {"charge": 3, "net_spin_μB": 0, "structure_in_r²SCAN": {"point_group_within_0.1_Å": "1", "in_words": "One Cl has 3 Sn at 2.38 to 2.46 Å and 5 O at 2.74 to 2.80 Å, and lies 0.48 Å from a site of O, which in the perfect crystal has 3 neighbours at a mean 2.06 Å. One O lies between the sites, with 1 Sn at 1.94 Å and 1 Sn at 2.22 Å. A site of O, which in the perfect crystal has 3 neighbours at a mean 2.06 Å, is empty, with 3 Sn at 2.16 to 2.29 Å from its middle. A site of O, which in the perfect crystal has 3 neighbours at a mean 2.06 Å, is empty, with 1 Sn at 2.05 Å and 2 Sn at 2.23 to 2.29 Å from its middle. The host's other largest moves are Sn by 0.39 Å and Sn by 0.34 Å.", "nearest_atoms_Å": ["Cl -0.28 -1.94 -0.55", "O 0.03 0.77 0.04", "Sn 0.62 -0.58 1.30", "Sn -1.86 1.73 -0.61", "Sn 0.41 -0.53 -2.35", "Sn -2.16 1.87 2.79", "Sn 2.87 2.00 -0.52", "Sn -2.28 -3.24 -0.55", "O 1.96 -1.88 -2.13", "O -1.16 -4.00 1.05", "O -1.20 -4.04 -2.14", "O 2.00 -1.97 1.08"]}, "Bader_charges_and_volumes_in_r²SCAN": "Cl -0.58 e and 18.9 Å³; O -1.25 e and 15.3 Å³", "elastic_dipole_eV": {"r²SCAN": [11.3, 13.9, 26.0, 0.9, 1.2, 17.3], "HSE06": [12.2, 14.8, 26.3, 1.0, 1.2, 17.7], "PBEsol": [10.5, 12.0, 24.1, 0.9, 0.9, 15.9]}, "relaxation_volume_Å3": {"r²SCAN": 11.9, "HSE06": 12.2, "PBEsol": 11.5}, "relaxation_volume_with_the_Fermi_level_at_the_conduction_band_Å3": {"r²SCAN": 37.6, "HSE06": 38.6, "PBEsol": 37.3}}, "hop": {"largest_moves_between_its_ends": "O by (-2.2, 0.5, 1.6) Å", "barrier_eV": {"r²SCAN": 1.83, "HSE06": 1.86, "PBEsol": 1.66}, "migration_dipole_eV": {"r²SCAN": [-1.7, 0.9, 4.5, 0.9, 1.2, 17.3], "HSE06": [-1.4, 1.1, 4.7, 1.0, 1.2, 17.7], "PBEsol": [-0.9, 0.6, 4.4, 0.9, 0.9, 15.9]}, "migration_volume_Å3": {"r²SCAN": 0.4, "HSE06": 0.5, "PBEsol": 0.5}, "slopes_of_the_barrier": {"meV_per_%_of_biaxial_strain": {"(0 0 1)": {"r²SCAN": 39, "HSE06": 35, "PBEsol": 33}}, "meV_per_%_of_strain_under_uniaxial_stress": {"[1 0 0]": {"r²SCAN": 29, "HSE06": 28, "PBEsol": 19}, "[0 1 0]": {"r²SCAN": -13, "HSE06": -13, "PBEsol": -6}}}, "classical_rates_with_an_assumed_prefactor_of_1e13_per_s": {"at_400_°C": {"log10_of_hops_per_s": {"r²SCAN": -0.7, "HSE06": -0.9, "PBEsol": 0.6}, "factor_at_1_GPa_of_pressure": {"r²SCAN": 0.96, "HSE06": 0.94, "PBEsol": 0.94}, "range_of_the_methods_in_decades": 1.5}}}, "agreement_of_the_methods": "Each of the defect's volumes and slopes has 3 methods. Of the 8 that aren't close to zero, they agree on every sign, and their range is a median 10% of the largest size.", "series_in_r²SCAN": {"hydrostatic_pressure": {"volume_change_%": [-1.5, 0.0, 1.5], "pressure_GPa": [3.18, 0.0, -2.92], "lowest_form": {"mean_distance_from_Cl_to_its_3_nearest_Sn_Å": [2.468, 2.474, 2.482], "mean_distance_from_an_empty_site_of_O_to_its_neighbours_Å": [2.349, 2.365, 2.381]}, "saddle": {"mean_distance_from_Cl_to_its_3_nearest_Sn_Å": [2.403, 2.414, 2.424], "mean_distance_from_an_empty_site_of_O_to_its_neighbours_less_any_that_has_left_its_site_Å": [2.184, 2.2, 2.216]}, "barrier_eV": [1.834, 1.829, 1.82]}, "biaxial_strain_on_(0 0 1)": {"strain_%": [-2.0, -1.0, 0.0, 1.0, 2.0], "stress_GPa": [-6.9, -3.34, 0.0, 3.11, 6.0], "volume_change_per_unit_strain": 1.31, "lowest_form": {"mean_distance_from_Cl_to_its_3_nearest_Sn_Å": [2.47, 2.471, 2.474, 2.479, 2.485], "mean_distance_from_an_empty_site_of_O_to_its_neighbours_Å": [2.348, 2.354, 2.365, 2.376, 2.389]}, "saddle": {"mean_distance_from_Cl_to_its_3_nearest_Sn_Å": [2.398, 2.405, 2.414, 2.422, 2.43], "mean_distance_from_an_empty_site_of_O_to_its_neighbours_less_any_that_has_left_its_site_Å": [2.179, 2.189, 2.2, 2.213, 2.224]}, "barrier_eV": [1.726, 1.784, 1.829, 1.864, 1.893]}, "uniaxial_stress_along_[1 0 0]_unless_another_is_named": {"strain_%": [-1.0, 0.0, 1.0], "stress_GPa": [-1.27, 0.0, 1.29], "volume_change_per_unit_strain": 0.26, "lowest_form": {"direction": ["[0 1 0]", null, "[1 0 0]"], "mean_distance_from_Cl_to_its_3_nearest_Sn_Å": [2.476, 2.474, 2.478], "mean_distance_from_an_empty_site_of_O_to_its_neighbours_Å": [2.36, 2.365, 2.365]}, "saddle": {"direction": ["[1 0 0]", null, "[0 1 0]"], "mean_distance_from_Cl_to_its_3_nearest_Sn_Å": [2.409, 2.414, 2.413], "mean_distance_from_an_empty_site_of_O_to_its_neighbours_less_any_that_has_left_its_site_Å": [2.197, 2.2, 2.202]}, "barrier_eV": [1.816, 1.829, 1.835]}}, "run_times": ["r²SCAN relaxation and search for lower states of the perfect supercell, in the DFT code (120 atoms): 69 s on 8 vCPUs (AMD EPYC).", "r²SCAN relaxation and search for lower states, in the DFT code (119 atoms): 141 s on 8 vCPUs (AMD EPYC).", "r²SCAN relaxations and searches for lower states under strain of the perfect supercell, in the DFT code, 4 runs (120 atoms): 148 to 257 s each on 8 vCPUs (AMD EPYC, Intel Xeon).", "r²SCAN relaxations and searches for lower states under strain, in the DFT code (119 atoms): 640 s on 8 vCPUs (AMD EPYC).", "r²SCAN saddle search and search for lower states, in the DFT code (119 atoms): 396 s on 8 vCPUs (AMD EPYC).", "r²SCAN saddle searches and searches for lower states under strain, in the DFT code (119 atoms): 2,088 s on 8 vCPUs (Intel Xeon).", "HSE06 relaxation and search for lower states of the perfect supercell, in the DFT code (120 atoms): 27 s on one H200.", "HSE06 relaxation and search for lower states, in the DFT code (119 atoms): 24 s on one H200.", "HSE06 saddle search and search for lower states, in the DFT code (119 atoms): 26 s on one H200.", "PBEsol relaxation and search for lower states of the perfect supercell, in the DFT code (120 atoms): 44 s on 8 vCPUs (AMD EPYC).", "PBEsol relaxation and search for lower states, in the DFT code (119 atoms): 50 s on 8 vCPUs (AMD EPYC).", "PBEsol saddle search and search for lower states, in the DFT code (119 atoms): 156 s on 8 vCPUs (Intel Xeon)."]}